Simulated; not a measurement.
{"formula": "FeOF", "space_group": "I4_1/a", "property": "effective masses", "method": {"name": "r²SCAN+U without spin–orbit coupling or phonons, as the bare bands' conductivity masses, averaged over each edge's carriers at 300 K", "program": "The DFT code and BoltzTraP2 26.3.1"}, "notes": ["A carrier's mass is the harmonic mean over directions.", "The distance to the next band is the least at one k-point, among the states within 0.1 eV of the edge.", "The moments are held in their order, which a real crystal may have lost at 300 K. Another order, even of nearly the same energy, can halve or double a heavy mass.", "These masses can depend strongly on the U, and with the same U two codes differed by a quarter in one of our tests. Real carriers in such a crystal may hop as small polarons, which are left out.", "Coordinates of k are in the reciprocal axes of the conventional cell.", "The remaining notes are on the crystal's structure and ground state.", "In our tests on oxides, the gap in r²SCAN with a U missed measured ones by 0.5 eV on average, and was about as often too wide as too narrow.", "r²SCAN+U can choose the wrong magnetic order, or give one to a crystal that really has none."], "caution": "Some of these results are doubtful; see the notes after them.", "values": {"electron_mass_mₑ": 6.1, "electron_masses_by_direction_mₑ": {"in the ab plane": 21, "along c": 2.5}, "electron_density_of_states_mass_mₑ": 7.4, "effective_density_of_conduction_states_at_300_K_per_cm3": 5.1e+20, "conduction_bottom_at": "Γ", "distance_to_the_next_conduction_band_of_its_spin_eV": 0.0, "hole_mass_mₑ": 3.0, "hole_masses_by_direction_mₑ": {"in the ab plane": 3.6, "along c": 2.2}, "hole_density_of_states_mass_mₑ": 3.1, "effective_density_of_valence_states_at_300_K_per_cm3": 1.4e+20, "valence_top_at": "zone-boundary point k = (1, 0, 0)", "distance_to_the_next_valence_band_of_its_spin_eV": 0.0}, "structure": {"origin_choice": 2, "cell": {"a": 9.38, "c": 6.074}, "sites": [["Fe", "16f", 0.0116, 0.0143, 0.2333], ["O", "16f", 0.0958, 0.4017, 0.9955], ["F", "16f", 0.099, 0.4032, 0.504]], "relaxed_in": "r²SCAN+U (U = 2.5 eV on Fe)", "starting_structure": "a calculated one from the Materials Project"}, "ground_state": {"method": "r²SCAN+U", "program": "dft", "energy_above_hull_meV_per_atom": 10, "magnetic_order": "antiferromagnetic"}, "notes_on_the_results": {"notes": ["The remaining notes are on the crystal's structure and ground state.", "Another structure of this formula, one from the Materials Project in space group P4_2/m, lies 8 meV per atom below the crystal."], "on_the_method": {"known_error": "We have no test on magnets or on bands as narrow as its electrons', whose masses depend strongly on the functional and the U, and whose real carriers often hop as small polarons."}}, "run_times": {"this_property": ["r²SCAN+U single point with band energies, 5 runs (24 atoms, 160 k-points, spin-polarised): from 48 s (bands at 78 k-points) to 2.1 min (bands at 320 k-points) on 16 vCPUs (Intel Xeon), summing to 6.9 min.", "BoltzTraP2, band interpolation and Boltzmann transport (24 atoms, 24 bands, 510 irreducible k-points): 15 s on 4 vCPUs (AMD EPYC).", "Together these used 1.9 vCPU-hours."]}}